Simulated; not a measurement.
{"material": "amorphous Nd₀.₇Y₀.₃O₁.₅ on 4H-SiC", "family": "amorphous insulators on GaN and silicon carbide", "design": {"channel": "4H-SiC", "host": "Nd", "guest": "Y", "share": 0.3, "nitrogen": 0}, "what": "one cell of amorphous Nd₀.₇Y₀.₃O₁.₅", "formula": "Nd28Y12O60", "method": "Quenched from the melt with the learned potential PET-MAD, which also gave the vibrations, and relaxed with its cell in r²SCAN (our DFT code). The gap with vibrations is from one snapshot, so its difference from the gap at rest is noisy. A gap is at Γ. It passes over one filled level for every 20 anions, and up to as many empty ones that are spread over fewer than ten atoms. The optical permittivity is from r²SCAN in VASP.", "check_against_measurements": {"summary": "Barriers for holes were compared with 18 photoemission values from three groups, mostly of simple oxides on GaN. A change of insulator within one group's values was 0.63 eV off, against 1.03 eV for predicting no change, but among the metal oxides alone it was hardly better than predicting no change. Barriers for electrons failed the same check (1.6 eV off, no better than no change), and oxynitrides, the interface's own dipole and the other properties are unchecked.", "properties": {"barrier for holes": {"bar": "missed, with an error in a change of 0.63 eV, where 0.5 was allowed and predicting no change gives 1.03", "least_change_taken_as_resolved": "0.65 eV"}}, "failed": {"barrier for electrons": "an error in a change of 1.63 eV, against a bar of 0.50 and 1.60 for predicting no change"}}, "known_limit": "Against 12 measured cases on GaN and SiC, ten of this method's conduction edges were within about 0.8 eV, as often high as low. MgO's was about 3 eV too low, and that of an oxide of Al and Ti 1.5 eV too high. So a change in the barrier for electrons between insulators was no better than predicting none. Where our DFT code holds a lanthanide's 4f shell in the core, it uses pslibrary's PAW files with an added f projector. That projector was set by agreement with VASP, so a repeat in VASP isn't wholly independent.", "caveats": ["The learned potential treated Nd as La. DFT has Nd with its 4f shell in the core, so the edges leave out any 4f levels.", "By our own rule, a cell is partly crystallised if its cations' strongest Bragg peak is over half a perfect crystal's. Glassy ones have 0.15 to 0.4 of it, and some lie between.", "The hybrid's gaps of these glasses can miss those of real films by about 2 eV either way. Silica's is 9.9 eV against a measured 8.9 (Afanas'ev and Stesmans, 2000), and MgO's barriers on GaN are 2.3 eV for holes and 0.1 for electrons, against a measured 1.2 and 2.8 (Supardan and colleagues, 2019)."], "quench_ps": 13.8, "partly_crystallised": false, "density_g_cm3": 5.704, "optical_permittivity_zz": 3.785, "gap_ev": {"r2scan": 3.491, "hse06": 4.443, "dielectric_dependent_pbe0": 5.297, "dielectric_dependent_pbe0_with_vibrations": 5.167}, "cations": {"Nd": {"anions_around": 6.0, "median_bond_angstrom": 2.388}, "Y": {"anions_around": 5.583, "median_bond_angstrom": 2.247}}, "largest_force_left_ev_angstrom": 0.042, "structure_from_learned_potential": {"lattice_angstrom": [[12.258, 0.0, 0.0], [0.0, 12.258, 0.0], [0.0, 0.0, 12.258]], "sites_fractional": [["O", 0.2563, 0.208, 0.3383], ["Nd", 0.6746, 0.8636, 0.163], ["Nd", 0.6116, 0.1573, 0.6565], ["Nd", 0.6106, 0.4375, 0.1801], ["O", 0.7244, 0.7232, 0.2711], ["O", 0.7459, 0.5423, 0.0799], ["O", 0.348, 0.7038, 0.6257], ["Nd", 0.9324, 0.0567, 0.2313], ["Nd", 0.8828, 0.6534, 0.1863], ["Y", 0.1841, 0.674, 0.6776], ["O", 0.2552, 0.9706, 0.2152], ["O", 0.5507, 0.9527, 0.2826], ["Nd", 0.5462, 0.8778, 0.4586], ["Nd", 0.582, 0.3945, 0.8411], ["O", 0.945, 0.9171, 0.6072], ["O", 0.9348, 0.6712, 0.3785], ["O", 0.6148, 0.2542, 0.1461], ["O", 0.5021, 0.4835, 0.6875], ["Nd", 0.3442, 0.6357, 0.4114], ["O", 0.7345, 0.3007, 0.9311], ["Nd", 0.6063, 0.1442, 0.3021], ["Nd", 0.0873, 0.3999, 0.1983], ["O", 0.7096, 0.6661, 0.6365], ["O", 0.0034, 0.6811, 0.6237], ["O", 0.9743, 0.4967, 0.0911], ["Y", 0.8425, 0.4379, 0.9685], ["O", 0.7286, 0.5201, 0.852], ["Y", 0.7046, 0.6748, 0.9474], ["O", 0.5773, 0.0746, 0.4853], ["Nd", 0.1459, 0.8175, 0.2444], ["O", 0.1533, 0.8579, 0.6366], ["O", 0.3713, 0.9431, 0.4778], ["Nd", 0.1911, 0.9106, 0.9469], ["O", 0.5655, 0.7464, 0.0585], ["O", 0.4408, 0.5094, 0.2334], ["O", 0.4903, 0.2818, 0.3627], ["O", 0.9641, 0.5169, 0.8634], ["Nd", 0.352, 0.137, 0.8194], ["O", 0.3185, 0.3259, 0.8324], ["O", 0.1951, 0.4894, 0.317], ["O", 0.6927, 0.3089, 0.5856], ["Y", 0.3358, 0.8915, 0.6442], ["Nd", 0.2963, 0.3817, 0.6445], ["O", 0.8684, 0.4978, 0.5327], ["Y", 0.0796, 0.6065, 0.9708], ["O", 0.2471, 0.094, 0.9661], ["Nd", 0.8792, 0.9303, 0.9673], ["O", 0.787, 0.0242, 0.1107], ["O", 0.0473, 0.2062, 0.2287], ["Nd", 0.0885, 0.0541, 0.6527], ["O", 0.6981, 0.9506, 0.896], ["O", 0.5332, 0.6585, 0.4774], ["Y", 0.017, 0.8041, 0.4837], ["O", 0.8448, 0.7602, 0.8251], ["O", 0.519, 0.9976, 0.0597], ["O", 0.7896, 0.1548, 0.3499], ["O", 0.2784, 0.0654, 0.6548], ["O", 0.0027, 0.9134, 0.3402], ["O", 0.3407, 0.9333, 0.8241], ["Nd", 0.5458, 0.4106, 0.5049], ["O", 0.3501, 0.7469, 0.2494], ["O", 0.2604, 0.3224, 0.1364], ["O", 0.0328, 0.9683, 0.8324], ["O", 0.2397, 0.543, 0.0126], ["O", 0.5253, 0.8653, 0.6571], ["Nd", 0.7145, 0.856, 0.7079], ["Nd", 0.3994, 0.6428, 0.094], ["Nd", 0.5022, 0.8766, 0.9094], ["Y", 0.4085, 0.9077, 0.1771], ["O", 0.5833, 0.7246, 0.8275], ["Nd", 0.6516, 0.1359, 0.9949], ["Y", 0.342, 0.3715, 0.3045], ["O", 0.166, 0.5136, 0.6163], ["Nd", 0.8228, 0.0205, 0.4967], ["O", 0.6914, 0.4504, 0.3631], ["Nd", 0.8193, 0.3378, 0.4446], ["O", 0.9982, 0.3757, 0.3753], ["O", 0.3437, 0.8206, 0.0294], ["Nd", 0.2037, 0.1337, 0.1466], ["Y", 0.5243, 0.6614, 0.665], ["O", 0.1277, 0.7294, 0.8438], ["Nd", 0.7398, 0.6497, 0.4461], ["O", 0.9916, 0.1228, 0.503], ["O", 0.0425, 0.9846, 0.0919], ["O", 0.735, 0.8518, 0.497], ["O", 0.164, 0.7168, 0.4243], ["O", 0.8146, 0.7776, 0.0574], ["O", 0.1913, 0.2452, 0.5648], ["Y", 0.3273, 0.3953, 0.9907], ["O", 0.7541, 0.0406, 0.6636], ["O", 0.5379, 0.1868, 0.8438], ["O", 0.3649, 0.4516, 0.4697], ["Nd", 0.8577, 0.5677, 0.7097], ["Nd", 0.0523, 0.5386, 0.4632], ["Nd", 0.3643, 0.1338, 0.4844], ["O", 0.058, 0.7221, 0.1079], ["Y", 0.0969, 0.2327, 0.4181], ["O", 0.4461, 0.2527, 0.6086], ["O", 0.4915, 0.4609, 0.9986], ["Y", 0.9951, 0.8168, 0.7478]]}, "structure_after_r2scan": {"lattice_angstrom": [[12.195, -0.374, -0.149], [-0.374, 12.036, -0.05], [-0.149, -0.05, 12.045]], "sites_fractional": [["O", 0.251, 0.1968, 0.3469], ["Nd", 0.6776, 0.8676, 0.1555], ["Nd", 0.615, 0.1539, 0.6584], ["Nd", 0.6066, 0.4387, 0.1772], ["O", 0.729, 0.7338, 0.2697], ["O", 0.7448, 0.5464, 0.0846], ["O", 0.3467, 0.7023, 0.6234], ["Nd", 0.932, 0.0504, 0.2443], ["Nd", 0.8833, 0.664, 0.1865], ["Y", 0.1832, 0.673, 0.685], ["O", 0.2517, 0.9596, 0.171], ["O", 0.5599, 0.9518, 0.28], ["Nd", 0.5449, 0.875, 0.4549], ["Nd", 0.5665, 0.3884, 0.8411], ["O", 0.9374, 0.9089, 0.6144], ["O", 0.9279, 0.6661, 0.3807], ["O", 0.6251, 0.2548, 0.1476], ["O", 0.5013, 0.4815, 0.6833], ["Nd", 0.3351, 0.6297, 0.4165], ["O", 0.7287, 0.3004, 0.9204], ["Nd", 0.6125, 0.1409, 0.3011], ["Nd", 0.0767, 0.3963, 0.2091], ["O", 0.7081, 0.6698, 0.6321], ["O", 0.0042, 0.6751, 0.6284], ["O", 0.9716, 0.4978, 0.0986], ["Y", 0.8349, 0.4414, 0.9687], ["O", 0.719, 0.5215, 0.851], ["Y", 0.7041, 0.6793, 0.9448], ["O", 0.5706, 0.0758, 0.4857], ["Nd", 0.1576, 0.8097, 0.2533], ["O", 0.1526, 0.8586, 0.6345], ["O", 0.3665, 0.9315, 0.4619], ["Nd", 0.2045, 0.9175, 0.9542], ["O", 0.5657, 0.7444, 0.0526], ["O", 0.4378, 0.5016, 0.2285], ["O", 0.4865, 0.2708, 0.3595], ["O", 0.9584, 0.5254, 0.8648], ["Nd", 0.3549, 0.1407, 0.8106], ["O", 0.3453, 0.3348, 0.8278], ["O", 0.1944, 0.4848, 0.3307], ["O", 0.6925, 0.306, 0.5808], ["Y", 0.3385, 0.8925, 0.6365], ["Nd", 0.2991, 0.3828, 0.6441], ["O", 0.8641, 0.4967, 0.5388], ["Y", 0.0842, 0.6067, 0.9774], ["O", 0.2536, 0.1159, 0.967], ["Nd", 0.8852, 0.9446, 0.9677], ["O", 0.7886, 0.0328, 0.1132], ["O", 0.0411, 0.2062, 0.2377], ["Nd", 0.0981, 0.0528, 0.6533], ["O", 0.699, 0.9553, 0.8958], ["O", 0.5282, 0.6693, 0.4708], ["Y", 0.0173, 0.8077, 0.4852], ["O", 0.8426, 0.7657, 0.8269], ["O", 0.5265, 0.9956, 0.0578], ["O", 0.7927, 0.1519, 0.3594], ["O", 0.2881, 0.0651, 0.6407], ["O", 0.0124, 0.8987, 0.3275], ["O", 0.3422, 0.9406, 0.8231], ["Nd", 0.5447, 0.4011, 0.5075], ["O", 0.3498, 0.7416, 0.2504], ["O", 0.2398, 0.3237, 0.1414], ["O", 0.0454, 0.9724, 0.8367], ["O", 0.2457, 0.5398, 0.0044], ["O", 0.5278, 0.8777, 0.6567], ["Nd", 0.7185, 0.861, 0.7088], ["Nd", 0.4013, 0.6384, 0.0934], ["Nd", 0.503, 0.8766, 0.9032], ["Y", 0.412, 0.9053, 0.1706], ["O", 0.5861, 0.7309, 0.8207], ["Nd", 0.6579, 0.1346, 0.9942], ["Y", 0.3385, 0.3661, 0.3056], ["O", 0.1714, 0.512, 0.6153], ["Nd", 0.8249, 0.0241, 0.5072], ["O", 0.6828, 0.459, 0.3638], ["Nd", 0.8086, 0.3459, 0.4373], ["O", 0.9911, 0.3711, 0.3854], ["O", 0.3517, 0.8117, 0.0196], ["Nd", 0.1869, 0.1312, 0.1457], ["Y", 0.5237, 0.6612, 0.66], ["O", 0.134, 0.7364, 0.8532], ["Nd", 0.7355, 0.6541, 0.4405], ["O", 0.0087, 0.0903, 0.485], ["O", 0.0318, 0.0111, 0.0882], ["O", 0.731, 0.8571, 0.4944], ["O", 0.1613, 0.7126, 0.4296], ["O", 0.8216, 0.7898, 0.0583], ["O", 0.168, 0.2427, 0.5968], ["Y", 0.3213, 0.3858, 0.9936], ["O", 0.7625, 0.0521, 0.6717], ["O", 0.5377, 0.1755, 0.8397], ["O", 0.3657, 0.4441, 0.4721], ["Nd", 0.8466, 0.571, 0.7099], ["Nd", 0.0446, 0.54, 0.4716], ["Nd", 0.3764, 0.126, 0.4759], ["O", 0.064, 0.7255, 0.112], ["Y", 0.098, 0.2331, 0.43], ["O", 0.4481, 0.2516, 0.611], ["O", 0.4897, 0.4574, 0.0015], ["Y", 0.9993, 0.8157, 0.755]]}, "run_times": ["r²SCAN and HSE06 on the channel's crystal in our DFT code (8 atoms): 8 s on 16 vCPUs (Intel Xeon).", "melt, quench and vibrations of the glass with PET-MAD, 6 runs (100 atoms): 1,674 to 1,857 s each on 4 vCPUs (AMD EPYC).", "r²SCAN relaxation of the glass in our DFT code, 6 runs (100 atoms): 216 to 1,035 s each on 16 vCPUs (Intel Xeon).", "levels of the glass in our DFT code, once with HSE06 and twice with dielectric-dependent PBE0, 6 runs (100 atoms): 353 to 1,358 s each on 16 vCPUs (Intel Xeon).", "melt and quench of the insulator on the channel with PET-MAD, 10 runs (270 atoms): 1,074 to 1,555 s each on 16 vCPUs (AMD EPYC).", "r²SCAN relaxation of the stack in our DFT code, 10 runs (366 atoms): 333 to 855 s each on 16 vCPUs (Intel Xeon)."]}